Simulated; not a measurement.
{"material": "amorphous SiO₂/largely crystalline HfO₂ with an oxide layer of 75% Al and 25% Ba", "family": "dipole layers between amorphous silica and largely crystalline hafnia", "design": {"dopant": "Ba", "codopant": "Al", "share": 75}, "added_cations_1e14_per_cm2": {"Al": 5.44, "Ba": 1.81}, "method": "Learned potentials made this structure. NEP89 quenched the two films, and PET-MAD relaxed them, and then, with every mass set to 25 u, melted the middle of the stack at 5000 K, held it at 3200 K for 4.5 ps, cooled it to 1400 K in 9 ps and then to 100 K, and relaxed it. r²SCAN at 500 eV (PAW, Γ point, dipole correction) then relaxed it for up to 12 steps, towards 0.12 eV/Å. Atoms tagged 0 stayed where the potentials put them, and those tagged 2 moved as one body. The undoped stacks' and crystalline oxides' values were calculated beforehand in the DFT code, with the same PAW files. A threshold shift is the vacuum step of a blank, which is the same stack with a layer of HfO₂, less this stack's.", "check_against_measurements": "This method missed its check: for six elements, differences between mean shifts were 0.32 V off, where 0.25 was allowed and predicting no change gives 0.44. That supports a large change's direction, and not its size. The other quantities are unchecked. Measured with Al alone, in other stacks: +40 mV for each 10¹⁴/cm² (Suarez-Segovia et al., IEEE Electron Device Letters), and +0.12 V for 0.56 nm of its oxide (Zheng et al., IEEE Transactions on Electron Devices, 2022). No measured shift was compared for Ba.", "limits": "There is no silicon channel, gate metal or fixed charge, and the layer was put at the interface by hand. The potentials have no explicit long-range electrostatics. PET-MAD's energies favour large dipoles more than r²SCAN's do, so it probably exaggerates differences between layers. The slab's free faces can set its gap. The melt's height is fixed by an assumed volume for each oxide, which the added thickness mostly repeats.", "note": "This is one small glass. Its step scatters from glass to glass by 0.6 to 1.2 V, depending on the layer, so only the mean of many is a prediction. A state's shares are as the DFT code divides it among the atoms, and another division would give other shares.", "zero_of_the_shifts": "The blank only adds HfO₂ to HfO₂, which should shift nothing, yet its vacuum step lies 0.26 ± 0.05 V from that of the stack with no layer, for an unknown cause. So the zero of these shifts is unsure by about that much, and those from the blank were mostly more negative than the measured ones.", "threshold_shift_of_all_cells_V": {"mean": -0.43, "standard_error": 0.08, "cells": 127, "mean_from_the_stack_with_no_layer": -0.165}, "r2SCAN": {"vacuum_step_hafnia_less_silica_eV": -2.083, "slab_gap_eV": 3.83, "highest_filled_state_shares": {"O": 0.89, "Si": 0.0, "Hf": 0.01, "Al": 0.03, "Ba": 0.07}, "lowest_empty_state_shares": {"O": 0.39, "Si": 0.0, "Hf": 0.61, "Al": 0.0, "Ba": 0.0}, "threshold_shift_V": 0.912, "largest_force_left_eV_per_angstrom": 0.103, "dopants": {"Al": {"effective_coordination_number": 3.91, "oxygen_bond_angstrom": 1.757, "share_of_its_oxygens_on_Si": 0.52, "share_of_its_oxygens_on_Hf": 0.52}, "Ba": {"effective_coordination_number": 6.35, "oxygen_bond_angstrom": 2.751, "share_of_its_oxygens_on_Si": 0.54, "share_of_its_oxygens_on_Hf": 0.46}}, "Si_O_Si_bridges": 41, "oxygens_on_one_Si": 14, "O_O_bonds": 0}, "structure_from_the_learned_potentials": {"cell_angstrom": [10.5, 10.5, 29.0], "elements": "O O O O O Si Si O O O O O O O Si O O Si O O O Si Si Si Si O O Si O O O Si O Si O O O O O O O Si O O O Si O Si O O Si Si O O Si O Si O O Si Si O O O Si O Si O O Si O Si Hf Hf Hf Hf Hf O O O O Hf O O Hf O Hf Hf Hf O O O O Hf O Hf O O O O O O O O O O O O O O O Hf Hf O Hf O Hf O O O Hf O Hf O O O O Hf O Hf O Hf Hf Hf O O O O O O O O O Hf O Al O Al O Al O Al Ba O O Ba O O O Al O O Al", "tags": "1110111100111110000111101000101100000110110110000100000100101100011000012121212121222121221112221112222122112112122122121111221111112122122122111111111111111111111", "positions_angstrom": [[3.165, 8.252, 12.904], [2.291, 7.413, 10.564], [2.277, 4.527, 10.141], [6.349, 4.383, 5.934], [6.926, 8.904, 9.546], [3.252, 7.013, 11.834], [0.279, 6.558, 14.814], [4.763, 7.142, 11.256], [3.03, 7.819, 6.286], [0.044, 4.913, 8.664], [10.376, 0.422, 9.984], [9.269, 1.463, 12.174], [7.711, 9.852, 11.969], [6.0, 4.948, 11.657], [2.811, 9.796, 12.397], [4.617, 9.996, 6.455], [5.6, 1.878, 5.94], [1.66, 4.864, 8.721], [2.139, 3.711, 7.688], [2.999, 5.72, 12.726], [7.37, 7.308, 11.593], [8.511, 0.346, 13.031], [2.482, 8.762, 9.633], [7.954, 4.515, 6.198], [6.136, 6.38, 10.956], [3.749, 8.804, 8.635], [10.024, 2.492, 7.62], [2.183, 3.877, 6.068], [5.785, 2.666, 10.469], [4.959, 3.397, 8.014], [1.102, 2.337, 11.387], [6.523, 2.266, 14.533], [3.728, 3.622, 5.638], [8.817, 10.15, 6.334], [9.662, 0.844, 5.603], [1.021, 2.878, 5.472], [1.15, 9.013, 8.633], [7.504, 1.013, 14.129], [6.434, 6.353, 9.373], [2.187, 6.271, 8.126], [1.294, 5.318, 14.74], [5.391, 3.445, 11.821], [5.723, 0.973, 8.413], [9.396, 8.58, 10.205], [2.811, 9.885, 10.768], [6.803, 7.678, 8.485], [1.872, 5.429, 5.659], [10.202, 9.527, 9.117], [5.679, 7.827, 7.316], [3.912, 0.21, 13.12], [5.149, 3.364, 6.386], [10.038, 2.383, 5.992], [9.385, 9.998, 7.836], [8.171, 4.303, 7.814], [5.798, 0.552, 6.831], [3.465, 1.931, 9.644], [9.48, 3.697, 8.562], [8.848, 3.365, 5.452], [1.294, 9.996, 12.877], [4.233, 8.568, 7.121], [7.894, 8.701, 10.844], [9.358, 2.948, 10.008], [7.244, 10.468, 6.451], [8.555, 5.945, 5.682], [9.135, 7.288, 6.401], [3.758, 3.282, 12.149], [4.946, 2.211, 9.135], [8.223, 7.359, 7.76], [0.26, 7.228, 6.579], [1.817, 6.752, 6.614], [8.934, 8.699, 5.6], [10.186, 1.785, 10.851], [0.911, 1.395, 23.112], [4.717, 5.246, 19.31], [3.505, 3.145, 22.027], [1.888, 8.433, 19.525], [8.754, 6.645, 22.004], [7.577, 2.905, 19.641], [2.389, 4.894, 21.731], [0.639, 6.77, 19.323], [7.634, 4.896, 21.719], [3.83, 3.172, 16.951], [4.876, 3.149, 23.5], [7.318, 10.14, 23.537], [6.17, 1.394, 23.123], [2.994, 10.192, 19.982], [3.506, 6.647, 22.024], [8.771, 3.035, 18.097], [8.752, 10.145, 22.003], [2.062, 3.143, 23.548], [2.939, 4.646, 18.122], [8.07, 4.904, 17.546], [3.161, 6.478, 19.942], [6.171, 4.895, 23.12], [10.12, 3.145, 23.479], [0.915, 4.893, 23.114], [5.226, 1.795, 17.789], [8.428, 6.99, 19.662], [9.373, 9.815, 13.928], [4.915, 1.401, 21.541], [4.916, 8.395, 21.54], [7.319, 6.645, 23.534], [2.061, 6.646, 23.54], [5.881, 10.29, 19.142], [7.635, 8.394, 21.716], [10.162, 1.398, 21.522], [8.458, 9.979, 19.914], [10.182, 1.71, 18.65], [10.163, 8.399, 21.524], [0.585, 9.932, 19.344], [2.796, 10.28, 15.697], [6.172, 8.393, 23.118], [9.513, 6.422, 18.048], [7.319, 3.146, 23.536], [0.914, 8.396, 23.111], [5.738, 6.914, 19.07], [3.504, 10.148, 22.023], [4.875, 10.148, 23.495], [5.392, 4.441, 17.578], [2.06, 10.146, 23.544], [6.266, 0.109, 17.124], [10.341, 4.493, 18.432], [5.853, 1.809, 19.705], [7.538, 9.038, 17.625], [10.121, 6.646, 23.478], [4.875, 6.647, 23.5], [4.422, 3.199, 19.904], [6.965, 8.438, 19.521], [5.219, 1.573, 15.282], [2.712, 4.131, 13.957], [8.0, 1.181, 17.323], [1.491, 4.922, 19.546], [8.752, 3.146, 22.004], [1.55, 1.254, 19.566], [2.387, 1.398, 21.729], [10.163, 4.894, 21.526], [2.438, 1.768, 17.803], [2.39, 8.399, 21.73], [4.913, 4.9, 21.541], [1.591, 3.108, 20.232], [10.119, 10.151, 23.477], [7.634, 1.395, 21.725], [2.427, 8.362, 17.656], [9.401, 10.229, 18.149], [10.171, 7.186, 13.426], [6.705, 4.838, 16.423], [2.34, 2.563, 15.352], [2.595, 2.932, 10.748], [6.118, 2.911, 13.133], [0.301, 8.856, 13.648], [6.272, 6.26, 15.6], [1.823, 1.126, 16.236], [3.95, 7.137, 15.824], [0.409, 0.136, 16.554], [1.111, 8.041, 15.127], [7.614, 7.799, 14.448], [5.448, 9.5, 15.624], [7.138, 3.337, 15.559], [10.137, 8.39, 17.467], [4.276, 0.093, 14.813], [4.044, 4.432, 15.285], [9.647, 6.34, 15.92], [1.151, 9.005, 16.619]]}, "structure_after_r2SCAN": {"cell_angstrom": [10.5, 10.5, 29.0], "elements": "O O O O O Si Si O O O O O O O Si O O Si O O O Si Si Si Si O O Si O O O Si O Si O O O O O O O Si O O O Si O Si O O Si Si O O Si O Si O O Si Si O O O Si O Si O O Si O Si Hf Hf Hf Hf Hf O O O O Hf O O Hf O Hf Hf Hf O O O O Hf O Hf O O O O O O O O O O O O O O O Hf Hf O Hf O Hf O O O Hf O Hf O O O O Hf O Hf O Hf Hf Hf O O O O O O O O O Hf O Al O Al O Al O Al Ba O O Ba O O O Al O O Al", "tags": "1110111100111110000111101000101100000110110110000100000100101100011000012121212121222121221112221112222122112112122122121111221111112122122122111111111111111111111", "positions_angstrom": [[3.232, 8.416, 12.826], [2.262, 7.462, 10.572], [2.278, 4.532, 10.14], [6.349, 4.383, 5.934], [6.907, 8.942, 9.492], [3.248, 7.103, 11.826], [-0.051, 6.433, 14.519], [4.74, 7.171, 11.216], [3.03, 7.819, 6.286], [0.044, 4.913, 8.664], [10.397, 0.435, 9.967], [9.334, 1.501, 12.168], [7.636, 10.007, 11.828], [6.022, 5.008, 11.644], [2.684, 9.888, 12.251], [4.617, 9.996, 6.455], [5.6, 1.878, 5.94], [1.66, 4.864, 8.721], [2.139, 3.711, 7.688], [2.94, 5.87, 12.778], [7.318, 7.417, 11.587], [8.493, 0.386, 12.935], [2.467, 8.77, 9.593], [7.954, 4.515, 6.198], [6.132, 6.438, 10.952], [3.749, 8.804, 8.635], [10.024, 2.492, 7.62], [2.183, 3.877, 6.068], [5.796, 2.699, 10.468], [4.959, 3.397, 8.014], [1.149, 2.344, 11.386], [6.523, 2.274, 14.476], [3.728, 3.622, 5.638], [8.817, 10.15, 6.334], [9.662, 0.844, 5.603], [1.021, 2.878, 5.472], [1.15, 9.013, 8.633], [7.554, 1.097, 14.05], [6.442, 6.366, 9.377], [2.187, 6.271, 8.126], [0.927, 5.173, 14.405], [5.403, 3.516, 11.8], [5.723, 0.973, 8.413], [9.375, 8.611, 10.216], [2.739, 9.964, 10.644], [6.803, 7.678, 8.485], [1.872, 5.429, 5.659], [10.202, 9.527, 9.117], [5.679, 7.827, 7.316], [3.681, 0.462, 12.89], [5.149, 3.364, 6.386], [10.038, 2.383, 5.992], [9.385, 9.998, 7.836], [8.171, 4.303, 7.814], [5.798, 0.552, 6.831], [3.486, 1.922, 9.619], [9.48, 3.697, 8.562], [8.848, 3.365, 5.452], [1.142, 9.876, 12.681], [4.233, 8.568, 7.121], [7.854, 8.776, 10.802], [9.385, 2.957, 10.012], [7.244, 10.468, 6.451], [8.555, 5.945, 5.682], [9.135, 7.288, 6.401], [3.766, 3.376, 12.083], [4.969, 2.217, 9.133], [8.223, 7.359, 7.76], [0.26, 7.228, 6.579], [1.817, 6.752, 6.614], [8.934, 8.699, 5.6], [10.228, 1.795, 10.832], [0.483, 1.458, 22.794], [4.27, 5.317, 19.021], [3.078, 3.208, 21.71], [1.485, 8.469, 19.241], [8.326, 6.708, 21.686], [7.157, 2.905, 19.234], [1.961, 4.957, 21.414], [0.186, 6.822, 19.033], [7.206, 4.959, 21.402], [3.374, 3.218, 16.776], [4.449, 3.212, 23.183], [6.891, 10.202, 23.22], [5.743, 1.456, 22.806], [2.539, 10.251, 19.67], [3.079, 6.71, 21.707], [8.302, 3.077, 17.646], [8.324, 10.208, 21.685], [1.635, 3.206, 23.231], [2.5, 4.726, 17.869], [7.601, 5.046, 17.401], [2.723, 6.575, 19.649], [5.743, 4.958, 22.803], [9.693, 3.208, 23.161], [0.487, 4.956, 22.796], [4.758, 1.797, 17.506], [7.993, 7.038, 19.425], [9.261, 9.752, 13.774], [4.488, 1.464, 21.224], [4.488, 8.458, 21.223], [6.892, 6.708, 23.217], [1.634, 6.708, 23.223], [5.469, 10.334, 18.909], [7.207, 8.457, 21.399], [9.735, 1.461, 21.205], [8.046, 10.036, 19.603], [9.718, 1.734, 18.257], [9.736, 8.462, 21.206], [0.146, 9.935, 19.0], [2.764, 10.363, 15.493], [5.745, 8.456, 22.801], [9.066, 6.439, 17.794], [6.891, 3.209, 23.219], [0.487, 8.459, 22.794], [5.296, 6.969, 18.766], [3.076, 10.211, 21.706], [4.447, 10.211, 23.178], [4.998, 4.445, 17.355], [1.632, 10.209, 23.227], [5.83, 0.108, 16.853], [9.908, 4.51, 18.101], [5.417, 1.853, 19.386], [7.075, 9.019, 17.364], [9.694, 6.709, 23.161], [4.447, 6.71, 23.183], [3.966, 3.251, 19.588], [6.517, 8.477, 19.254], [5.207, 1.52, 15.081], [2.48, 4.1, 13.735], [7.557, 1.123, 16.996], [1.009, 4.96, 19.248], [8.324, 3.209, 21.686], [1.053, 1.298, 19.254], [1.96, 1.46, 21.411], [9.736, 4.956, 21.208], [1.99, 1.797, 17.541], [1.962, 8.462, 21.413], [4.486, 4.963, 21.224], [1.098, 3.149, 19.933], [9.691, 10.214, 23.16], [7.207, 1.458, 21.408], [1.964, 8.334, 17.366], [8.958, 10.255, 17.846], [9.901, 7.112, 13.137], [6.3, 4.898, 16.229], [2.074, 2.53, 15.099], [2.627, 2.928, 10.698], [6.138, 3.025, 13.128], [0.106, 8.733, 13.381], [5.925, 6.233, 15.277], [1.586, 1.04, 15.952], [3.605, 7.243, 15.447], [0.16, 0.06, 16.237], [0.821, 7.907, 14.888], [7.363, 7.922, 14.446], [5.265, 9.472, 15.25], [7.065, 3.332, 15.61], [9.588, 8.385, 17.107], [4.153, 0.169, 14.517], [3.707, 4.442, 15.133], [9.337, 6.24, 15.652], [0.635, 8.874, 16.372]]}, "run_times": ["melt and quench of 2 cells with the learned potential PET-MAD, 64 runs (163 atoms): 2,420 to 5,878 s each on 4 vCPUs (AMD EPYC, Intel Xeon).", "r²SCAN relaxation, 127 runs (163 atoms): 106 to 1,000 s each on 16 vCPUs (AMD EPYC, Intel Xeon).", "HSE06 single point, 4 runs (163 atoms): 404 to 1,352 s each on 16 vCPUs (AMD EPYC, Intel Xeon)."]}